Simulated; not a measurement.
{"formula": "Ba3SnNb2O9", "space_group": "P-3m1", "property": "lattice thermal conductivity", "of": {"temperature_K": 300}, "method": {"name": "harmonic phonons by finite displacements in r²SCAN", "program": "Our DFT code for the forces and phonopy 4.13 for the interpolation, with our own scripts for the force constants and sums", "known_error": "In our tests of r²SCAN, 11 of 136 crystals with a measured structure had an imaginary mode, and in 7 crystals whose lowest mode was at 20i to 73i cm⁻¹, VASP's lay within 9 cm⁻¹ of it."}, "notes": ["The values leave out spin–orbit coupling.", "The remaining notes are on the crystal's structure and ground state.", "The gap in r²SCAN is typically 20 to 30% too narrow, by our tests."], "caution": "Some of these results are doubtful; see the notes after them.", "structure": {"cell": {"a": 5.915, "c": 7.655}, "sites": [["Ba", "1a", 0, 0, 0], ["Ba", "2d", "1/3", "2/3", 0.3035], ["Sn", "1b", 0, 0, 0.5], ["Nb", "2d", "1/3", "2/3", 0.8342], ["O", "3e", 0.5, 0, 0], ["O", "6i", 0.1746, 0.8254, 0.7045]], "relaxed_in": "r²SCAN", "starting_structure": "a calculated one from the Alexandria database"}, "values": {"conductivity_W_per_m_K": null}, "ground_state": {"method": "r²SCAN", "program": "our DFT code", "energy_above_hull_meV_per_atom": 123, "magnetic_order": "none"}, "notes_on_the_results": {"notes": ["No conductivity was calculated, since the Boltzmann equation needs every phonon to be real.", "There are imaginary modes at 4 of the 4 wavevectors that were calculated. The lowest calculated mode is 154i cm⁻¹ at Γ. It has 98% of its kinetic energy on O. O moves furthest. So the crystal would distort at 0 K, unless zero-point motion prevents it. Heat can make such a structure stable, which harmonic phonons can't show."]}, "run_times": {"this_property": ["Our DFT code, r²SCAN single point (15 atoms, 144 k-points): 20 s on 4 vCPUs (Intel Xeon).", "Our DFT code, r²SCAN single point, 52 runs: from 7 s (15 atoms, 144 k-points) to 53 s (30 atoms, 72 k-points) on 16 vCPUs, summing to 24 min.", "Our DFT code, r²SCAN DFPT permittivity and Born charges with their ground state (15 atoms, 108 k-points, further k-points of its own for the field's response): 31 s on 16 vCPUs (AMD EPYC).", "phonopy, phonon spectrum and thermal properties from given force constants (15 atoms): 4 s on 4 vCPUs (AMD EPYC).", "phonopy, phonon density of states from given force constants (15 atoms): 2 s on 4 vCPUs (AMD EPYC).", "Together these used 6.5 vCPU-hours."]}}